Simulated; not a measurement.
{"formula": "Cd3P2", "space_group": "P4_2/nmc", "property": "the band gap in LAK, TASK, mTASK or HLE17, semilocal stand-ins for a hybrid", "method": {"name": "a meta-GGA made for gaps, starting from the crystal as relaxed in r²SCAN", "program": "VASP 6.6.1", "settings": {"functional": "mTASK"}, "run_in": "mTASK", "in_general": "Each meta-GGA is self-consistent on the ground state's structure and magnetic order, without spin–orbit coupling. Against measured gaps, our mean signed errors for s–p semiconductors and for insulators over 4.5 eV were: TASK +0.1 and −0.5 eV, mTASK +0.4 and +0.5, LAK −0.2 and −2.4, HLE17 −0.3 and −1.7, and r²SCAN −0.6 and −2.5. All were low for oxides with empty d shells, and TASK averaged −0.7 in oxides and fluorides. VASP gives the levels, and our own scripts find the band edges. Any check in GPAW calls Libxc through a wrapper of our own for LAK and HLE17, and makes some of its PAW files afresh.", "caveats": ["This is the tetragonal Cd₃P₂, of the Zn₃P₂ type. It has also been described as cubic."]}, "structure": {"origin_choice": 2, "cell": {"a": 8.788, "c": 12.341}, "sites": [["Cd", "8g", 0.25, 0.0398, 0.1325], ["Cd", "8g", 0.25, 0.5068, 0.3998], ["Cd", "8g", 0.25, 0.5355, 0.8511], ["P", "4c", 0.75, 0.25, 0.0073], ["P", "4d", 0.25, 0.25, 0.4906], ["P", "8f", 0.0075, 0.9925, 0.25]], "relaxed_in": "r²SCAN", "starting_structure": "a calculated one from the Materials Project"}, "values": {"band_gap_in_mTASK_in_eV": 1.25, "excess_of_the_least_direct_gap_over_the_band_gap_in_mTASK_in_eV": 0}, "notes_on_the_results": {"notes": ["Band gap in mTASK, by VASP, on the structure that r²SCAN gave: 1.25 eV, direct, at Γ.", "Band gap in r²SCAN itself, by our DFT code in the ground state: 0.38 eV, direct, at Γ."]}, "run_times": {"this_calculation": ["VASP, mTASK ground state and band-edge search (40 atoms, 36 k-points): 2.2 h on 16 vCPUs (AMD EPYC)."]}}